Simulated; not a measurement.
{"formula": "TlSr2Cu2AmO7", "space_group": "Pmm2", "property": "electric field gradients and quadrupole couplings", "method": {"name": "r²SCAN+U (U = 3 eV on Cu)", "program": "dft", "known_error": "In our tests on 74 crystals, none a known magnet or with a U, 83 quadrupole couplings lay typically 10% from the measured ones, but small ones can be far off, and in four salts with nearly degenerate d orbitals Fe's Mössbauer splittings were mostly 1.6 to 3 times too large."}, "notes": ["The gradients are for atoms at rest. Vzz is the tensor's principal value of largest size. A coupling is the size of eQVzz/h, for the isotope's tabulated quadrupole moment Q (Stone, IAEA, INDC(NDS)-0833, 2021). A site's number counts its element's sites in the structure's order.", "Spin–orbit coupling is left out, which can move the gradients at and beside Tl and Am. In our tests it moved some heavy elements' by next to nothing, and Bi's in Bi₂Se₃ by over half.", "We haven't compared a gradient at Tl with measurement, so the known error doesn't cover it.", "The gradients are those of the magnetic state, whose order, uneven filling of the orbitals or slight distortion can give a site a gradient or an asymmetry that the structure's symmetry forbids. Where it makes a site's atoms differ, the largest is given. An NQR line leaves out the hyperfine field of that order, which would split it.", "The remaining notes are on the crystal's structure and ground state.", "Nearly all the compounds of Am from which the hull is built are copies of like elements' compounds, so a missing competing phase is likelier than usual.", "A partly filled 5f shell has several states in r²SCAN, and a calculation can end in one that is up to 0.1 eV per atom above the lowest, with another gap and another ranking of the magnetic orders. In our tests against measurement, r²SCAN bound trivalent americium too weakly, by about 0.8 eV for each Am atom, and tetravalent by 0.4. So it can make americium divalent where it really isn't.", "The ground state's moments on americium are the spins alone, without the orbital moments that spin–orbit coupling brings. In trivalent americium, the usual kind, the orbital moment cancels the spin, so americium may really have no moment.", "r²SCAN puts the filled 5f levels of americium too high and the empty ones too low, so the real gap may be much wider than r²SCAN's, as it was by 1.5 to 2 eV in our tests of three dioxides.", "With spin–orbit coupling a gap in r²SCAN+U is usually too narrow, so it needn't be nearer the real one than the gap without.", "r²SCAN+U can choose the wrong magnetic order, or give one to a crystal that really has none.", "Where Cu is beyond divalent, the gap and the moments can be false: r²SCAN with a U gave both to LaCuO₃, whose films are paramagnetic metals (Wang et al., arXiv:2504.07369, 2025)."], "caution": "The crystal's structure or ground state is in some doubt; see the notes after the results.", "structure": {"cell": {"a": 3.834, "b": 12.053, "c": 3.85}, "sites": [["Tl", "1a", 0, 0, 0], ["Sr", "2h", 0.5, 0.2066, 0.4436], ["Cu", "2g", 0, 0.359, 0.941], ["Am", "1d", 0.5, 0.5, 0.4412], ["O", "1c", 0.5, 0, 0.3609], ["O", "2g", 0, 0.1715, 0.9213], ["O", "2g", 0, 0.3745, 0.4408], ["O", "2h", 0.5, 0.3751, 0.9418]], "relaxed_in": "r²SCAN+U (U = 3 eV on Cu)", "starting_structure": "a guess, made by putting other elements into another crystal's structure, with its cell estimated from like compounds, by learned potentials and a fit to DFT's volumes"}, "values": {"sites": {"Tl": {"Vzz_1e21_V_per_m2": -44.6, "asymmetry": 0.46}, "Sr": {"Vzz_1e21_V_per_m2": -3.82, "asymmetry": 0.05, "isotope": "87Sr", "quadrupole_coupling_size_MHz": 28.2, "highest_NQR_line_MHz": 4.69}, "Cu": {"Vzz_1e21_V_per_m2": -8.27, "asymmetry": 0.03, "Vzz_axis": "along b", "isotope": "63Cu", "quadrupole_coupling_size_MHz": 44.0, "highest_NQR_line_MHz": 22.0}, "Am": {"Vzz_1e21_V_per_m2": null}, "O1": {"Vzz_1e21_V_per_m2": -7.39, "asymmetry": 0.6, "isotope": "17O", "quadrupole_coupling_size_MHz": 4.58, "highest_NQR_line_MHz": 1.29}, "O2": {"Vzz_1e21_V_per_m2": 12.8, "asymmetry": 0.06, "isotope": "17O", "quadrupole_coupling_size_MHz": 7.9, "highest_NQR_line_MHz": 2.37}, "O3": {"Vzz_1e21_V_per_m2": 8.84, "asymmetry": 0.31, "isotope": "17O", "quadrupole_coupling_size_MHz": 5.47, "highest_NQR_line_MHz": 1.61}, "O4": {"Vzz_1e21_V_per_m2": 8.86, "asymmetry": 0.31, "isotope": "17O", "quadrupole_coupling_size_MHz": 5.48, "highest_NQR_line_MHz": 1.62}}}, "ground_state": {"method": "r²SCAN+U", "program": "dft", "energy_above_hull_meV_per_atom": 34, "magnetic_order": "antiferromagnetic"}, "notes_on_the_results": {"notes": ["In 10²¹ V/m², Vzz comes out as −22.5 (asymmetry 0.12) at Am. That isn't given as a value, since the f shell may be partly filled, and this calculation can't be relied on for which of its orbitals are filled.", "By Löwdin's projections, Cu's d orbitals hold 9.34 electrons, and dxy + dx²−y² − (dxz + dyz)/2 − dz² is −0.50, with z along the axis of Vzz. These counts move charge from anions to cations, so they compare only between sites with like neighbours, and to about 0.03 electron. A positive imbalance makes Vzz more positive, but uneven p orbitals, which aren't counted, often outweigh it.", "The remaining notes are on the crystal's structure and ground state.", "The electrons with a U may settle in several states, and this is the lowest that a search found in this cell."]}, "run_times": {"this_property": ["r²SCAN+U single point with electric field gradients (26 atoms, 100 k-points, spin-polarised): 82 s on 16 vCPUs (Intel Xeon).", "r²SCAN+U single point (26 atoms, 100 k-points, spin-polarised): 96 s on 16 vCPUs (Intel Xeon).", "Together these used 47 vCPU-minutes."]}}